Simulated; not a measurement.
{"molecule": "PI", "what": "The cross section and rate for the ionisation of phosphorus monoiodide by electrons, with its polarisability, in the gas", "formula": "IP", "about": "Each species is calculated as one molecule in vacuum, in its lowest form found. Molecules are chosen to fill series, and some have never been made.", "series": ["The ions of MI, in the gas", "The ions of PX, in the gas", "The ions of POₙI, in the gas", "The ions of PHₙI, in the gas", "The ions of PIₙ, in the gas"], "method": {"structure": "The lowest form found of the neutral, a triplet, from starts that the learned potential OrbMol-v2 proposed. It was relaxed in ωB97X-D3(BJ), in PySCF.", "cross_section": "The binary-encounter-Bethe (BEB) model of Kim and Rudd (Phys. Rev. A 50, 3954), a formula with no fitted constant, on the binding and kinetic energies of Hartree–Fock orbitals from PySCF 2.15.1. Those are in def2-TZVP. The level with the largest share (85%) of the orbital that ωB97X-D3(BJ)'s ion lacks is moved to ωB97M-V's vertical ionisation energy, as is any that lies above that, and the others keep Hartree–Fock's energies, which are often too deep. The rates depend strongly on those levels, so they're rougher than the peak. It's the total over all the ions that a collision gives, but leaves out excitation followed by autoionisation. Orbitals of like energies are listed together. Atoms beyond Ne have that basis uncontracted, and SBKJC core potentials, after Huo and Kim (Chem. Phys. Lett. 319, 576). Ionisation from those cores is left out.", "on_G₀W₀'s_levels": "The same sum, on ωB97X-D3(BJ)'s orbitals in that basis, with their binding energies from PySCF's G₀W₀ (density-fitted, by analytic continuation), and with no level moved. Each estimates a band of the photoelectron spectrum, without spin–orbit coupling, though beyond about 20 eV a real band often breaks up into satellites. Levels that DFT puts deeper than 40 eV only keep DFT's energies, and are marked so. A level's make-up is Löwdin's, in the free atoms' orbitals. Each spin has levels of its own, which only roughly stand for the ion's multiplets.", "dipole_and_polarisability": "ωB97M-V without its VV10 term, in PySCF, with all electrons in x2c-TZVPPall and diffuse functions. The polarisability is the electronic part alone, from the dipole in small static fields."}, "checks_against_measurements": ["On 13 measured peak cross sections of main-group molecules (etchants, CO2 and halides of Si, Ga, Ge and Sn), BEB on Hartree–Fock's levels is off by a mean of 1.54 Å² (20.6%), and it misses the limits that were set beforehand (20% in values, 50% in their differences, and 85% of those with the right sign). Its mean signed error is -9.8%, and its largest is 3.71 Å². Its differences between related molecules are 38% off, and 10 of the 11 that are clearly not zero have the right sign. On those 13, BEB on G₀W₀'s levels is off by 22.7%, and misses the limits too. On 7 more (alcohols, oxides of nitrogen and C2H2), which are too few to judge, the two are off by 12.5% and 20.6%, or 16.1% and 19.5% with a rough value for SiMe4.", "The rates, and the cross sections away from the peak, aren't checked.", "On 240 measured photoelectron bands up to 20 eV, of 50 small closed-shell molecules with no metal (matched in order), G₀W₀ is off by a mean of 0.24 eV (1.6%) and at most 1.0 eV, which passes the limit of 3% that was set beforehand. On 58 measured first bands of closed shells, many with heavy atoms, G₀W₀ is off by a mean of 0.15 eV (1.3%) and at most 0.5 eV, which passes the limit of 3% that was set beforehand. Radicals' aren't checked.", "On 16 measured polarisabilities (of hydrides, halides, three metallocenes and OsO4), ωB97M-V is off by a mean of 0.31 Å³ (3.6%), which passes the limit of 6% that was set beforehand, as do its trends. It had no case like this one, so this counts as unchecked."], "vertical_ionisation_energy_eV": {"ωB97M-V": 8.64, "PBE0-D3(BJ)": 8.75, "r²SCAN-D4": 8.74, "B2GP-PLYP-D3(BJ)": 8.61, "CCSD(T)": 8.58}, "Hartree–Fock_orbitals_[binding_eV,kinetic_eV,electrons]": [[9.4, 15.7, 2, "moved to the ionisation energy"], [10.7, 12.5, 2], [11.4, 14.4, 1], [12.2, 15.1, 1], [12.4, 13.1, 2], [17.4, 11.1, 1], [21.3, 11.7, 1], [25.2, 9.7, 1], [26.2, 9.0, 1]], "BEB_cross_section_Å²": {"10 eV": 0.38, "12 eV": 1.2, "15 eV": 3.02, "20 eV": 5.35, "30 eV": 7.89, "50 eV": 9.19, "70 eV": 8.96, "100 eV": 8.13, "200 eV": 5.83, "500 eV": 3.17, "1000 eV": 1.86}, "its_peak": {"eV": 53, "Å²": 9.2}, "BEB_rate_coefficient_for_Maxwellian_electrons_m³_per_s": {"kT = 2 eV": {"value": 6.1e-16, "with_the_methods'_highest_and_lowest_ionisation_energies": [5.8e-16, 6.3e-16]}, "kT = 3 eV": {"value": 4e-15, "with_the_methods'_highest_and_lowest_ionisation_energies": [3.8e-15, 4e-15]}, "kT = 5 eV": {"value": 2.1e-14, "with_the_methods'_highest_and_lowest_ionisation_energies": [2e-14, 2.1e-14]}, "kT = 10 eV": {"value": 8.6e-14, "with_the_methods'_highest_and_lowest_ionisation_energies": [8.4e-14, 8.6e-14]}}, "on_G₀W₀'s_levels": {"G₀W₀_levels_[binding_eV,kinetic_eV,electrons,make-up]": [[9.0, 16.1, 2, "62% P 3p, 38% I 5p"], [10.6, 12.6, 2, "89% I 5p"], [11.4, 14.6, 1, "43% I 5p, 37% P 3p"], [11.5, 12.8, 2, "62% I 5p, 37% P 3p"], [12.0, 15.1, 1, "47% I 5p, 38% P 3p"], [16.7, 11.2, 1, "65% P 3s, 20% I 5p"], [18.4, 11.6, 1, "65% P 3s, 22% I 5s"], [22.4, 9.6, 2, "73% I 5s"]], "BEB_cross_section_Å²": {"10 eV": 0.259, "12 eV": 1.12, "15 eV": 3.06, "20 eV": 5.49, "30 eV": 8.22, "50 eV": 9.57, "70 eV": 9.32, "100 eV": 8.44, "200 eV": 6.04, "500 eV": 3.27, "1000 eV": 1.92}, "its_peak": {"eV": 52, "Å²": 9.58}, "BEB_rate_coefficient_for_Maxwellian_electrons_m³_per_s": {"kT = 2 eV": 5.6e-16, "kT = 3 eV": 3.9e-15, "kT = 5 eV": 2.1e-14, "kT = 10 eV": 8.8e-14}, "agreement": "Its first level, at 8.96 eV, is 2% above ωB97M-V's vertical ionisation energy without its spin–orbit shift. Its peak is 4% above that on Hartree–Fock's levels, and its rate at kT = 3 eV is 3% below theirs."}, "in_ωB97M-V": {"dipole_moment_D": 0.04, "mean_polarisability_Å³": 9.26}, "atoms_in_ωB97X-D3(BJ)_Å": "P 0.000 0.000 0.000; I 1.493 -0.529 -1.738", "run_times": ["ωB97X-D3(BJ) relaxations of a neutral species, with its vibrations, and its single points in four functionals and with spin–orbit coupling, and its ions at that structure, its Hartree–Fock orbitals and its dipole in small fields, in PySCF (2 atoms): 105 s on 4 vCPUs (AMD EPYC).", "ωB97X-D3(BJ) single points of a neutral and its cation, with the neutral's Hartree–Fock orbitals and G0W0 levels, in PySCF (2 atoms): 20 s on 4 vCPUs (AMD EPYC)."]}